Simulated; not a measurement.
{"formula": "C2H13B11KNO", "space_group": "C2/m", "property": "band gap", "method": {"name": "HSE06, without phonons or spin–orbit coupling, but for the values that name the coupling", "program": "dft"}, "notes": ["Coordinates of k are in the reciprocal axes of the conventional cell."], "structure": {"cell": {"a": 10.753, "b": 8.984, "c": 11.655, "beta": 102.14}, "sites": [["K", "4i", 0.2378, 0, 0.1537], ["B", "4i", 0.0609, 0, 0.7235], ["B", "4i", 0.1418, 0, 0.8728], ["B", "4i", 0.3801, 0, 0.8014], ["B", "8j", 0.1467, 0.16, 0.7853], ["B", "8j", 0.1547, 0.0995, 0.6425], ["B", "8j", 0.2062, 0.34, 0.2586], ["B", "8j", 0.2128, 0.4007, 0.1162], ["C", "4i", 0.2934, 0, 0.661], ["C", "4i", 0.3087, 0, 0.4562], ["O", "4i", 0.3674, 0, 0.3756], ["N", "4i", 0.3639, 0, 0.5699], ["H", "4i", 0.0519, 0, 0.3051], ["H", "4i", 0.0822, 0, 0.9486], ["H", "4i", 0.2045, 0, 0.4382], ["H", "4i", 0.4621, 0, 0.5935], ["H", "4i", 0.4924, 0, 0.8155], ["H", "8j", 0.0932, 0.2723, 0.7991], ["H", "8j", 0.1198, 0.1653, 0.5533], ["H", "8j", 0.1491, 0.2365, 0.2847], ["H", "8j", 0.1629, 0.3303, 0.032]], "relaxed_in": "r²SCAN+rVV10", "starting_structure": "a measured one from the Crystallography Open Database"}, "values": {"band_gap_eV": 6.08, "gap_type": "direct", "valence_top_at": "zone-boundary point k = (1, 0, 0)", "conduction_bottom_at": "zone-boundary point k = (1, 0, 0)", "least_direct_gap_eV": 6.08, "band_gap_with_spin_orbit_eV": 6.08}, "ground_state": {"method": "r²SCAN+rVV10", "program": "dft", "energy_above_hull_meV_per_atom": 202, "band_gap_eV": 5.07, "magnetic_order": "none"}, "notes_on_the_results": {"notes": ["The valence bands are as high at the zone-boundary point k = (1, 0, −0.5), to within 0.01 eV.", "Spin–orbit coupling doesn't change the gap in r²SCAN on this structure, and so is taken not to change HSE06's."], "on_the_method": {"known_error": "In our tests on 19 crystals other than halides to which it gave over 6 eV, HSE06 missed the measured gap, mostly an edge of absorption, by 0.65 eV on average, and was usually too narrow."}}, "run_times": {"this_property": ["HSE06 single point with band energies (58 atoms, 16 k-points, bands at 3 k-points): 32 s on 16 vCPUs (AMD EPYC).", "r²SCAN single point, 2 runs (58 atoms): 9 s (18 k-points) and 15 s (96 k-points) on 16 vCPUs (AMD EPYC).", "r²SCAN single point with band energies, 2 runs (58 atoms, 18 k-points): 13 s (bands at 20 k-points) and 18 s (bands at 55 k-points) on 16 vCPUs (AMD EPYC).", "r²SCAN+SOC single point with band energies (58 atoms, 18 k-points, with a search for the band edges over many further k-points): 25 s on 16 vCPUs (AMD EPYC).", "Together these used 30 vCPU-minutes.", "Of these, the runs added for a study of the band edges with spin–orbit coupling (methods run: r²SCAN, r²SCAN+SOC) used 21 vCPU-minutes.", "A calculation may also rest on runs that weren't added for it."]}}